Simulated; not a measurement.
{"title": "Diffusion of H through ZrC, as an interstitial", "series": ["H in conducting carbides, between the sites", "Light impurities in ZrC, between the sites"], "method": "Plane-wave PAW DFT in VASP 6.6.1, in a neutral periodic cell of the ideal crystal, of fixed size, with no spin–orbit coupling. The supercells have no spin, though PBEsol tested the guest's main structures for a moment. The learned potentials PET-OMat-S 1.0 and PET-MAD-S 1.6 proposed structures and shaped the optimiser's steps, and give none of the values. r²SCAN relaxed them with quicker settings: a coarse 2×2×2 k-mesh, a smearing of 0.2 eV, a cutoff of 400 eV, and softer PAW datasets, some with fewer semicore shells. Those also gave the guest's force constants, by central differences with the host held still. Its final energies are single points at 500 eV, with the recommended or harder datasets, on a 5×5×5 mesh in the coarse mesh's density (Harris's energy), extrapolated from a smearing of 0.1 eV to none. For those each structure was given any symmetry that it had within 0.1 Å, and stretched to those datasets' lattice, which was relaxed at 800 eV. r²SCAN+rVV10, PBEsol and RPBE gave single points at those structures on the coarse mesh, stretched to each one's own lattice (for r²SCAN+rVV10 only to first order, by the pressure), and take r²SCAN's correction for the mesh and its force constants. Each relaxed its own gases and elements.", "search": "Between them the potentials found 15 forms and tried 85 paths. r²SCAN's runs on those that could matter numbered 7 for single points, 1 for relaxations and 2 for searches for saddles. Each new saddle that converged was followed down to its ends. Twenty random cases were searched again, harder and from another seed but with the same potentials. They gave no path that was over 0.02 eV (1%) lower. The guest may push out a host atom that stays near, but the crystal has no other defect. In a real film, grain boundaries are often much faster than the lattice.", "definitions": "A migration barrier is the highest saddle of the lowest path found on which the guest can travel without end in those directions, over its lowest form. Directions are on the conventional cell's three axes. The diffusivity is a lone interstitial's, from harmonic transition-state theory for each hop found, summed over the crystal's network of them. It counts only the guest's own vibrations, and leaves out the host's, tunnelling, recrossing, expansion, melting and changes of phase. The theory fails where a barrier is under a few kT, and an error of 0.1 eV is 0.75 decades at 400 °C. The activation energy and D₀ are those of the tangent to ln D against 1/kT. The permeability is the interstitials' steady flux times a film's thickness, with 1 bar of each named gas on one side and no guest on the other. It assumes a dilute solution, surfaces in equilibrium with the gases, and that no compound of the guest forms, so under a reactive gas it's only a coefficient, to be scaled down to the guest's real activity. A relaxation volume is the defect's swelling of the crystal at a fixed shape: the rise in the cell's pressure times its volume, over the bulk modulus for an even scaling of the perfect crystal. A free crystal's can differ much where the crystal is anisotropic or its atoms shift under pressure, and a small one even in sign. The strain energy is roughly what the even swelling would release, and hasn't been taken off.", "known_errors": "The main method was set against measurements of hydrogen in compounds: 1 of its activation energies was off by 22% (0.10 eV too high). That had too few cases for a verdict. Any other quantity here is unchecked. In tests, a still finer mesh moved barriers by up to 0.04 eV (3%) in eight cases, harder datasets at 600 eV by up to 0.01 eV (1%) in six, and a self-consistent density by as much in five. The fine mesh's own correction can be 0.2 eV (about 10%), so the path that the coarse one chose may not be quite the lowest. The cell's size wasn't tested. Relaxation volumes come from the coarse mesh, and were up to 12% off for five interstitials, and probably about 20% for copper's vacancy, though one doubtful test gave 50%. A hop that seemed to lie well under the highest had only one single point, which can miss its top.", "host": {"name": "ZrC", "structure": "rock salt", "space_group": "Fm-3m (225)", "r²SCAN lattice constants, Å": [4.712, 4.712, 4.712], "r²SCAN bulk modulus, under a uniform stretch with no relaxation, GPa": 230, "supercell": "128 sites, about 13 Å or more from their images", "formation energy, eV per atom": {"r²SCAN": -1.06, "r²SCAN+rVV10": -1.07, "PBEsol": -0.93, "RPBE": -0.92}, "r²SCAN mean Bader charges, e": {"Zr": 1.97, "C": -1.97}}, "traps": "In r²SCAN, the C vacancy binds this guest by 1.69 eV. In r²SCAN, the Zr vacancy binds this guest by 1.75 eV. That vacancy isn't a plain one: when alone a host atom leaves its site, and with the guest a host atom leaves its site. With vacancies in equilibrium, r²SCAN has at most about 10^-5 of the guests as interstitials at 400 °C. So a measured diffusivity would be that much lower, unless the guest moves faster with vacancies, which wasn't calculated. Such traps lower the effective diffusivity, but not the steady permeation by interstitials.", "values": {"migration barrier in all three dimensions, eV": {"static": {"r²SCAN": 0.75, "r²SCAN+rVV10": 0.72, "PBEsol": 0.51, "RPBE": 0.64}, "with zero-point energies": {"r²SCAN": 0.59, "r²SCAN+rVV10": 0.56, "PBEsol": 0.35, "RPBE": 0.48}}, "agreement": "r²SCAN, r²SCAN+rVV10, PBEsol and RPBE put the lowest static barrier from 0.51 to 0.75 eV, a spread of 32% of r²SCAN's value.", "diffusivity": {"log₁₀ D, with D in m²/s": {"100 °C": {"r²SCAN": -15.5, "r²SCAN+rVV10": -15.2, "PBEsol": -12.3, "RPBE": -14.1}, "400 °C": {"r²SCAN": -11.7, "r²SCAN+rVV10": -11.5, "PBEsol": -9.9, "RPBE": -10.9}, "800 °C": {"r²SCAN": -9.9, "r²SCAN+rVV10": -9.8, "PBEsol": -8.8, "RPBE": -9.4}}, "activation energy at 400 °C, eV": {"r²SCAN": 0.65, "r²SCAN+rVV10": 0.62, "PBEsol": 0.41, "RPBE": 0.54}, "log₁₀ D₀ at 400 °C, with D₀ in m²/s": {"r²SCAN": -6.9, "r²SCAN+rVV10": -6.9, "PBEsol": -6.9, "RPBE": -6.9}}, "r²SCAN's diffusivity of deuterium over that of H": {"100 °C": 0.24, "400 °C": 0.45, "800 °C": 0.58}, "log₁₀ of the permeability, in atoms m⁻¹ s⁻¹": {"under H₂": {"100 °C": {"r²SCAN": 1.1, "r²SCAN+rVV10": 1.8, "PBEsol": 5.1, "RPBE": 0.0}, "400 °C": {"r²SCAN": 9.0, "r²SCAN+rVV10": 9.4, "PBEsol": 11.2, "RPBE": 8.4}, "800 °C": {"r²SCAN": 12.7, "r²SCAN+rVV10": 12.9, "PBEsol": 14.1, "RPBE": 12.3}}}}, "the lowest form, in r²SCAN": {"form": "The guest lies 1.08 Å from the nearest site, which is one of C.", "guest's nearest atoms' distances, Å": {"C": [1.14]}, "guest's Bader charge, e": -0.27, "guest's Bader volume, Å³": 3.1, "quanta of the guest's vibrations, meV": [155, 155, 293], "relaxation volume, Å³": 2.7, "strain energy of the fixed cell, eV": 0.0, "atoms around the guest (x y z from it, Å)": "C 0.66 -0.66 -0.66; Zr -1.81 -0.65 -0.65; Zr 0.65 -0.65 1.81; Zr 0.65 1.81 -0.65; C 0.63 1.73 1.73; C -1.73 1.73 -0.63; C -1.73 -0.63 1.73; Zr -1.72 1.72 1.72; Zr 0.62 -3.00 -0.62; Zr 0.62 -0.62 -3.00; Zr 3.00 -0.62 -0.62"}, "the highest saddle for travel in all three dimensions, in r²SCAN": {"on a hop in which": "the guest moves 0.96 Å", "form": "The guest lies 1.85 Å from the nearest site, which is one of C.", "guest's nearest atoms' distances, Å": {"C": [1.85, 2.14, 2.14, 2.14], "Zr": [2.03, 2.03, 2.03, 2.23]}, "guest's Bader charge, e": -0.25, "guest's Bader volume, Å³": 3.4, "quanta of the guest's vibrations across the path, meV": [145, 145], "relaxation volume, Å³": 1.5, "strain energy of the fixed cell, eV": 0.0, "atoms around the guest (x y z from it, Å)": "C -1.07 1.07 1.07; Zr -1.09 -1.32 1.09; Zr -1.09 1.09 -1.32; Zr 1.32 1.09 1.09; C -1.09 -1.30 -1.30; C 1.30 -1.30 1.09; C 1.30 1.09 -1.30; Zr 1.29 -1.29 -1.29"}, "path": {"about": "These hops can be repeated without end, with any steps between forms that differ by under 0.35 Å, which are taken to have no barrier and aren't listed. Energies here are r²SCAN's with the quicker settings, which can be 0.1 eV or more off, over form A, which is the lowest. A form with no energy wasn't fully relaxed in DFT, and its shape may be a learned potential's.", "forms": {"A": {"energy, eV": 0.0, "form": "The guest lies 1.08 Å from the nearest site, which is one of C.", "guest's nearest atoms' distances, Å": {"C": [1.14]}}, "B": {"energy, eV": null, "form": "The guest lies 2.03 Å from the nearest site, which is one of Zr.", "guest's nearest atoms' distances, Å": {"Zr": [2.06, 2.06, 2.06, 2.07], "C": [2.08, 2.09, 2.09, 2.1]}}}, "hops": [{"from": "A", "to": "B", "in which": "the guest moves 0.96 Å", "top, eV": 0.74}, {"from": "B", "to": "A", "in which": "the guest moves 0.96 Å", "top, eV": 0.74}, {"from": "A", "to": "A", "in which": "the guest moves 1.25 Å", "top, eV": 0.25}]}, "run_times": ["a perfect crystal, relaxed in r²SCAN in VASP, 4 runs (2 atoms): 39 to 210 s each on 32 vCPUs (AMD EPYC, Intel Xeon).", "a perfect crystal, relaxed in PBEsol in VASP, 3 runs (2 atoms): 47 to 96 s each on 32 vCPUs (AMD EPYC, Intel Xeon).", "a perfect crystal, relaxed in RPBE in VASP, 3 runs (2 atoms): 35 to 82 s each on 32 vCPUs (AMD EPYC, Intel Xeon).", "a perfect crystal, relaxed in r²SCAN+rVV10 in VASP, 3 runs (2 atoms): 68 to 293 s each on 32 vCPUs (AMD EPYC).", "a reference gas, relaxed in r²SCAN in VASP, with its vibrations (2 atoms): 197 s on 16 vCPUs (AMD EPYC).", "a reference gas, relaxed in PBEsol in VASP, with its vibrations (2 atoms): 195 s on 16 vCPUs (AMD EPYC).", "a reference gas, relaxed in RPBE in VASP, with its vibrations (2 atoms): 90 s on 16 vCPUs (AMD EPYC).", "a reference gas, relaxed in r²SCAN+rVV10 in VASP, with its vibrations (2 atoms): 550 s on 16 vCPUs (AMD EPYC).", "single points in r²SCAN and r²SCAN+rVV10 in VASP, with Bader charges by critic2, and r²SCAN's levels on the fine mesh, 3 runs (128 to 129 atoms): 3,411 to 7,566 s each on 32 vCPUs (AMD EPYC).", "a PBEsol single point in VASP, on the coarse mesh, 3 runs (128 to 129 atoms): 794 to 1,229 s each on 16 vCPUs (AMD EPYC, Intel Xeon).", "a RPBE single point in VASP, on the coarse mesh, 3 runs (128 to 129 atoms): 1,163 to 1,648 s each on 16 vCPUs (AMD EPYC, Intel Xeon).", "a search for forms and paths with the learned potential PET-OMat-S 1.0, which only proposes structures (129 atoms): 3,555 s on 8 vCPUs (AMD EPYC).", "a search for forms and paths with the learned potential PET-MAD-S 1.6, which only proposes structures (129 atoms): 791 s on 8 vCPUs (AMD EPYC).", "the choice of the next runs, with any further paths from the learned potential PET-OMat-S 1.0, 4 runs: 2 to 3 s each on 4 vCPUs (AMD EPYC).", "a r²SCAN single point in VASP, to screen a proposed structure, 7 runs (129 atoms): 607 to 1,490 s each on 16 vCPUs (AMD EPYC, Intel Xeon).", "a r²SCAN relaxation in VASP, with the guest's force constants (129 atoms): 2,768 s on 32 vCPUs (Intel Xeon).", "a r²SCAN search for a saddle in VASP, with the guest's force constants and a descent to its ends, 2 runs (129 atoms): 5,166 to 6,017 s each on 32 vCPUs (AMD EPYC, Intel Xeon).", "PBEsol single points in VASP, with and without spin, 2 runs (129 atoms): 2,636 to 2,754 s each on 16 vCPUs (AMD EPYC)."]}